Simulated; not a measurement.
{"formula": "Ag14ZnGe", "space_group": "Amm2", "property": "relaxed structure and formation energy", "method": {"name": "r²SCAN", "program": "dft", "known_error": "On alloys and other crystals with few anions or none in our tests, it missed measured formation enthalpies by 0.05 eV per atom and volumes by 1.5% on average. Its competing phases and elements may have used any of our builds. Put on one zero, their energies agreed within 0.13 meV per atom in nine of ten, but about one magnetic run in fifty ended in another state."}, "notes": ["A learned potential took the relaxation's first steps, and DFT finished it. No distortion of lower symmetry was looked for, except any that an order of spins or orbitals brings, so the crystal may be unstable against one.", "The hull is built from a list of measured and predicted phases of these elements, in the same method. Most of those were relaxed by a learned potential and then loosely by DFT, which in a few left the potential's cell as it was.", "In our tests the cohesive energies of 22 transition metals missed by 0.4 eV per atom on average, and a compound carries its elements' errors in proportion.", "The states at the Fermi level are averaged over about 0.1 eV.", "A label such as Ag1 counts that element's sites, in the structure's order.", "The formation energy is relative to fcc Ag, hcp Zn and diamond Ge.", "Our list of phases has no other structure of this formula, so none was compared."], "structure": {"cell": {"a": 9.414, "b": 5.807, "c": 10.024}, "sites": [["Ag", "2a", 0, 0, 0], ["Ag", "2a", 0, 0, 0.5001], ["Ag", "4c", 0.2486, 0, 0.1682], ["Ag", "4c", 0.2514, 0, 0.6693], ["Ag", "4d", 0, 0.2494, 0.7512], ["Ag", "4e", 0.5, 0.2495, 0.0867], ["Ag", "8f", 0.2541, 0.248, 0.9174], ["Zn", "2b", 0.5, 0, 0.8337], ["Ge", "2b", 0.5, 0, 0.3355]], "relaxed_in": "r²SCAN", "before_relaxation": {"source": "a calculated one from the Alexandria database", "space_group": "Amm2", "cell": {"a": 9.498, "b": 5.983, "c": 9.989}, "sites": [["Ag", "2a", 0, 0, 0], ["Ag", "2a", 0, 0, 0.4995], ["Ag", "4c", 0.2482, 0, 0.1718], ["Ag", "4c", 0.2512, 0, 0.6726], ["Ag", "4d", 0, 0.2493, 0.7511], ["Ag", "4e", 0.5, 0.2495, 0.0955], ["Ag", "8f", 0.2547, 0.2477, 0.9209], ["Zn", "2b", 0.5, 0, 0.8431], ["Ge", "2b", 0.5, 0, 0.3453]]}}, "values": {"formation_energy_eV_per_atom": 0.035, "energy_above_hull_meV_per_atom": 42, "cohesive_energy_eV_per_atom": 2.81, "band_gap_eV": 0.0, "states_at_fermi_level_per_eV_per_atom": 0.3, "unenhanced_sommerfeld_coefficient_mJ_per_K2_per_mol_of_atoms": 0.7, "density_g_per_cm3": 9.99, "volume_Å3_per_atom": 17.13, "magnetic_order": "none", "dimensions_of_bonding": 3, "is_polar": true, "nearest_neighbours_Å": {"Ag–Zn": 2.85, "Ag–Ge": 2.86, "Ag–Ag": 2.87}, "neighbours": {"Ag1, Ag2 and Ag5": "12 Ag at 2.88 to 2.92 Å [anticuboctahedron]", "Ag3": "11 Ag (3 at 2.88, 2 at 2.89 and 6 at 2.90 Å) and 1 Ge at 2.90 Å [cuboctahedron]", "Ag4": "1 Zn at 2.86 Å and 11 Ag at 2.87 to 2.92 Å [cuboctahedron]", "Ag6": "8 Ag at 2.87 to 2.91 Å, 2 Zn at 2.87 and 2.92 Å and 2 Ge at 2.88 and 2.91 Å [anticuboctahedron]", "Ag7": "1 Zn at 2.85 Å, 1 Ge at 2.86 Å and 10 Ag at 2.87 to 2.93 Å [cuboctahedron]", "Zn": "10 Ag at 2.85 to 2.92 Å and 2 Ge at 2.90 Å [anticuboctahedron]", "Ge": "10 Ag at 2.86 to 2.91 Å and 2 Zn at 2.90 Å [anticuboctahedron]"}, "lowest_mixture_of_other_formulas": [{"formula": "Ag", "share_of_atoms": 0.75}, {"formula": "Ag2Zn", "space_group": "P-62m", "share_of_atoms": 0.188, "formation_energy_eV_per_atom": -0.038, "structure_is_from": "Alexandria"}, {"formula": "Ge", "share_of_atoms": 0.062}], "energy_above_that_mixture_meV_per_atom": 42}, "notes_on_the_results": {"notes": ["No lower state came from starting with parallel spins."]}, "run_times": {"relaxation_and_ground_state": ["The learned potential PET-MAD, first guess at the structure, which DFT may not use (16 atoms): 26 s on 4 vCPUs (AMD EPYC).", "r²SCAN single point, 2 runs (16 atoms): 35 s (120 k-points, light settings) and 41 s (32 k-points, spin-polarised) on 4 vCPUs (Intel Xeon).", "r²SCAN single point, 3 runs (16 atoms): from 8 s (120 k-points, spin-polarised, light settings) to 55 s (864 k-points) on 16 vCPUs, summing to 98 s.", "r²SCAN relaxation, 2 runs (16 atoms, 5 steps): 10 s (144 k-points) and 36 s (864 k-points) on 16 vCPUs (AMD EPYC).", "r²SCAN single point with band energies (16 atoms, 180 k-points, bands at 154 k-points): 70 s on 16 vCPUs (Intel Xeon).", "Together these used 64 vCPU-minutes."]}}